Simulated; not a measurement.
{"formula": "MoSiP3O11", "space_group": "R-3c", "property": "phonon spectrum", "method": {"name": "harmonic phonons by finite displacements in r²SCAN+U", "program": "The DFT code for the forces and phonopy 4.13 for the interpolation, with our own scripts for the force constants and sums", "known_error": "In our tests of r²SCAN on magnetic insulators, mostly with a U, the highest optical frequency at Γ, without any longitudinal shift, was typically 1% from the measured one and at worst 35% (17 crystals), and the entropy, which lacks the spins' part, up to 22% too low (4)."}, "notes": ["The force constants are from frozen waves at 4 distinct wavevectors, on a superlattice that is at least 16 Å across.", "The LO–TO splitting is from Born charges and ε∞ found by perturbation theory with PBEsol+U, on the crystal as relaxed in PBEsol+U, with a U of 4.38 eV on Mo, so the longitudinal modes and the highest frequency are less sure than the rest.", "The sums over the modes are given whether or not the crystal survives to each temperature, and leave out anharmonicity, thermal expansion and the spins' part.", "An instability between the calculated wavevectors could be missed, as could a weak one to a uniform strain.", "The Debye temperature is that of a Debye spectrum with the same mean frequency, and can lie far from the usual one, which rests on the sound waves.", "The dispersion's lines are in the reciprocal axes of the conventional cell, and run from Γ up to the wave that doubles the primitive cell. A point with * is interpolated, which is least sure for the lowest branches, and can make a real mode imaginary. At ζ = 0 the longitudinal modes have their shift for that direction. Only the lowest and the highest modes are listed, and … stands for the rest.", "Wavevectors q are in the reciprocal axes of the conventional cell.", "The remaining notes are on the crystal's structure and ground state.", "The gap in r²SCAN+U may be too narrow, but a U on Mo or W can also open a gap in a crystal that is really a metal.", "r²SCAN+U can choose the wrong magnetic order, or give one to a crystal that really has none."], "caution": "The crystal's structure or ground state is in some doubt; see the notes after the results.", "structure": {"cell": {"a": 8.463, "c": 40.173}, "sites": [["Mo", "12c", 0, 0, 0.1593], ["Si", "12c", 0, 0, 0.0395], ["P", "36f", 0.0044, 0.3007, 0.214], ["O", "6b", 0, 0, 0], ["O", "18e", 0.218, 0, 0.25], ["O", "36f", 0.0438, 0.1983, 0.553], ["O", "36f", 0.0736, 0.2228, 0.8728], ["O", "36f", 0.0945, 0.2329, 0.1905]], "relaxed_in": "r²SCAN+U (U = 2.7 eV on Mo)", "starting_structure": "a measured one from the Crystallography Open Database"}, "values": {"has_imaginary_modes": false, "highest_frequency_cm-1": 1309, "optical_frequencies_at_gamma_cm-1": [51, 51, 73, 73, 76, 76, 105, 105, 116, 121, 122, 124, 128, 128, 134, 134, 136, 136, 145, 152, 153, 153, 157, 157, 157, 160, 164, 173, 173, 174, 174, 182, 182, 187, 189, 189, 198, 198, 203, 223, 223, 232, 235, 238, 238, 245, 248, 253, 253, 253, 256, 256, 260, 266, 285, 285, 289, 289, 296, 296, 303, 303, 314, 319, 319, 324, 327, 334, 334, 335, 335, 347, 348, 348, 353, 353, 371, 373, 373, 391, 391, 400, 401, 406, 412, 412, 424, 424, 430, 430, 432, 432, 443, 443, 447, 447, 448, 449, 449, 458, 463, 492, 493, 500, 500, 503, 503, 511, 524, 526, 526, 528, 528, 563, 572, 572, 594, 594, 595, 599, 599, 603, 603, 608, 611, 611, 617, 670, 677, 702, 702, 706, 706, 760, 766, 766, 769, 769, 788, 790, 817, 819, 819, 822, 822, 952, 952, 952, 952, 973, 1049, 1049, 1051, 1051, 1057, 1061, 1061, 1063, 1063, 1078, 1089, 1099, 1099, 1101, 1101, 1101, 1115, 1135, 1152, 1153, 1153, 1154, 1154, 1186, 1194, 1213, 1213, 1215, 1215, 1218, 1218, 1220, 1220, 1220, 1232, 1259, 1286, 1308, 1309], "frequencies_at_zone_boundary_cm-1": {"q = (0, 0, 3/2)": [33, 33, 33, 33, 75, 75, 83, 83, 83, 83, 105, 105, 110, 110, 110, 110, 135, 135, 135, 135, 149, 149, 153, 153, 153, 153, 153, 153, 172, 172, 174, 174, 174, 174, 189, 189, 189, 189, 189, 189, 204, 204, 204, 204, 229, 229, 250, 250, 253, 253, 253, 253, 260, 260, 269, 269, 269, 269, 283, 283, 292, 292, 292, 292, 306, 306, 327, 327, 327, 327, 331, 331, 336, 336, 336, 336, 354, 354, 368, 368, 368, 368, 400, 400, 400, 400, 402, 402, 426, 426, 426, 426, 438, 438, 439, 439, 439, 439, 448, 448, 448, 448, 458, 458, 502, 502, 503, 503, 503, 503, 527, 527, 527, 527, 534, 534, 566, 566, 589, 589, 596, 596, 596, 596, 608, 608, 608, 608, 610, 610, 675, 675, 704, 704, 704, 704, 768, 768, 768, 768, 768, 768, 809, 809, 821, 821, 821, 821, 952, 952, 952, 952, 1050, 1050, 1050, 1050, 1054, 1054, 1062, 1062, 1062, 1062, 1086, 1086, 1100, 1100, 1100, 1100, 1123, 1123, 1150, 1150, 1153, 1153, 1153, 1153, 1191, 1191, 1214, 1214, 1214, 1214, 1220, 1220, 1220, 1220, 1224, 1224, 1294, 1294, 1307, 1307], "q = (0, 1/2, 1)": [62, 66, 66, 76, 82, 83, 84, 86, 89, 91, 98, 104, 108, 113, 114, 114, 115, 121, 124, 127, 127, 129, 134, 139, 140, 149, 153, 155, 161, 163, 170, 177, 178, 178, 180, 181, 187, 194, 196, 204, 204, 206, 214, 224, 224, 227, 237, 245, 248, 260, 261, 261, 262, 263, 268, 271, 276, 278, 282, 285, 288, 292, 292, 297, 303, 309, 312, 320, 322, 330, 334, 338, 339, 344, 349, 356, 359, 361, 363, 369, 370, 373, 386, 387, 391, 394, 401, 408, 423, 423, 428, 430, 431, 432, 433, 434, 444, 445, 447, 449, 452, 454, 458, 462, 493, 495, 498, 502, 502, 508, 511, 513, 526, 528, 530, 538, 565, 574, 589, 590, 592, 595, 599, 601, 602, 606, 607, 609, 617, 621, 674, 674, 710, 711, 720, 723, 728, 732, 766, 768, 778, 785, 797, 810, 811, 814, 836, 839, 954, 954, 963, 964, 967, 982, 1052, 1056, 1060, 1060, 1061, 1071, 1081, 1083, 1088, 1090, 1092, 1095, 1098, 1104, 1107, 1124, 1134, 1141, 1149, 1151, 1161, 1167, 1167, 1168, 1209, 1211, 1211, 1215, 1218, 1218, 1226, 1231, 1262, 1268, 1297, 1300, 1301, 1304], "q = (1/2, 0, 1/2)": [66, 66, 77, 77, 82, 82, 88, 88, 91, 91, 95, 95, 104, 104, 113, 113, 121, 121, 124, 124, 130, 130, 140, 140, 146, 146, 149, 149, 164, 164, 174, 174, 181, 181, 183, 183, 188, 188, 200, 200, 203, 203, 206, 206, 240, 240, 242, 242, 257, 257, 262, 262, 265, 265, 268, 268, 274, 274, 279, 279, 289, 289, 294, 294, 303, 303, 326, 326, 328, 328, 330, 330, 340, 340, 350, 350, 354, 354, 371, 371, 374, 374, 384, 384, 398, 398, 407, 407, 418, 418, 425, 425, 431, 431, 436, 436, 444, 444, 449, 449, 455, 455, 457, 457, 492, 492, 503, 503, 505, 505, 515, 515, 525, 525, 530, 530, 572, 572, 588, 588, 593, 593, 599, 599, 603, 603, 610, 610, 620, 620, 674, 674, 710, 710, 722, 722, 730, 730, 767, 767, 782, 782, 801, 801, 815, 815, 838, 838, 954, 954, 960, 960, 977, 977, 1055, 1055, 1057, 1057, 1068, 1068, 1082, 1082, 1088, 1088, 1094, 1094, 1102, 1102, 1114, 1114, 1137, 1137, 1152, 1152, 1162, 1162, 1169, 1169, 1209, 1209, 1214, 1214, 1218, 1218, 1228, 1228, 1270, 1270, 1292, 1292, 1306, 1306]}, "dispersion_cm-1": {"(ζ, 0, 0)": {"ζ = 0": [0, 0, 0, 51, 51, 73, 73, 76, 76, 105, 105, 116, 121, 122, 124, 128, 128, 134, 134, 136, 136, 145, 152, 153, "…", 1259, 1286, 1292, 1308, 1309], "ζ = 3/4*": [48, 48, 57, 64, 66, 80, 80, 88, 90, 96, 96, 105, 112, 113, 116, "…", 1258, 1289, 1295, 1306, 1308], "ζ = 3/2": [62, 66, 67, 76, 82, 83, 84, 86, 89, 91, 98, 104, 108, 113, 114, 114, "…", 1268, 1297, 1300, 1301, 1304]}, "(ζ, ζ, 0)": {"ζ = 0": [0, 0, 0, 51, 51, 73, 73, 76, 76, 105, 105, 116, 121, 122, 124, 128, 128, 134, 134, 136, 136, 145, 152, 153, "…", 1259, 1286, 1292, 1308, 1309], "ζ = 1/3*": [64, 67, 70, 77, 77, 79, 82, 88, 88, 89, 99, 103, 105, 106, 112, "…", 1268, 1297, 1300, 1300, 1303], "ζ = 1/2": [62, 66, 67, 76, 82, 83, 84, 86, 89, 91, 98, 104, 108, 113, 114, 114, "…", 1268, 1297, 1300, 1301, 1304]}, "(0, 0, ζ)": {"ζ = 0": [0, 0, 0, 51, 51, 73, 73, 76, 76, 105, 105, 116, 121, 122, 124, 128, 128, 134, 134, 136, 136, 145, 152, 153, 153, "…", 1232, 1286, 1294, 1308, 1309], "ζ = 3/4*": [17, 17, 41, 46, 46, 73, 73, 84, 84, 99, 104, 105, 105, 122, 122, 125, 129, 129, 140, 141, 141, 143, 152, 152, "…", 1229, 1289, 1295, 1308, 1309], "ζ = 3/2": [33, 33, 33, 33, 75, 75, 83, 83, 83, 83, 105, 105, 110, 110, 110, 110, 135, 135, 135, 135, 149, 149, 153, 153, 153, 153, 153, 153, 172, 172, 174, 174, 174, 174, 189, 189, 189, 189, 189, 189, 204, 204, 204, 204, 229, 229, "…", 1214, 1214, 1214, 1214, 1220, 1220, 1220, 1220, 1224, 1224, 1294, 1294, 1307, 1307]}}, "density_of_states": {"bin_width_cm-1": 100, "percent_of_modes": [6, 15, 13, 11, 11, 9, 4, 6, 3, 3, 7, 6, 6, 1]}, "mean_frequency_cm-1": 547, "mean_frequency_by_element_cm-1": {"Mo": 227, "Si": 606, "P": 649, "O": 542}, "debye_temperature_of_the_mean_frequency_K": 1049, "widest_gap_cm-1": 112, "branch_groups": [{"branches": 82, "range_cm-1": [0, 376], "kinetic_energy_percent": {"O": 70, "Mo": 13, "P": 13}}, {"branches": 22, "range_cm-1": [382, 463], "kinetic_energy_percent": {"O": 77, "P": 10}}, {"branches": 12, "range_cm-1": [490, 538], "kinetic_energy_percent": {"O": 72, "P": 23}}, {"branches": 14, "range_cm-1": [563, 621], "kinetic_energy_percent": {"O": 68, "P": 25}}, {"branches": 2, "range_cm-1": [670, 677], "kinetic_energy_percent": {"O": 58, "P": 33}}, {"branches": 16, "range_cm-1": [702, 840], "kinetic_energy_percent": {"P": 38, "O": 37, "Si": 24}}, {"branches": 30, "range_cm-1": [952, 1194], "kinetic_energy_percent": {"O": 78, "P": 17}}, {"branches": 14, "range_cm-1": [1208, 1309], "kinetic_energy_percent": {"O": 62, "P": 36}}], "zero_point_energy_meV_per_atom": 101.7, "vibrational_free_energy_meV_per_atom": {"50 K": 102, "100 K": 100, "200 K": 94, "298 K": 81, "600 K": 14, "1000 K": -125}, "vibrational_entropy_J_per_K_mol_atoms": {"50 K": 1.0, "100 K": 3.6, "200 K": 9.4, "298 K": 14.7, "600 K": 27.5, "1000 K": 38.8}, "isochoric_heat_capacity_J_per_K_mol_atoms": {"50 K": 2.1, "100 K": 5.7, "200 K": 11.4, "298 K": 15.2, "600 K": 20.9, "1000 K": 23.2}, "isochoric_specific_heat_at_298_K_J_per_g_K": 0.618, "mean_on_site_force_constant_N_per_m": {"Mo": 390, "Si": 778, "P": 1041, "O": 406}, "rms_displacement_along_one_axis_at_298_K_Å": {"Mo": 0.07, "Si": 0.076, "P": 0.077, "O": 0.103}, "rms_displacement_along_one_axis_at_0_K_Å": {"Mo": 0.033, "Si": 0.042, "P": 0.041, "O": 0.059}, "rms_displacement_by_axis_at_298_K_Å": {"Mo": {"c": 0.066, "perpendicular to c": 0.072}, "Si": {"c": 0.073, "perpendicular to c": 0.078}, "P": {"c": 0.075, "perpendicular to c": 0.078}, "O": {"c": 0.104, "perpendicular to c": 0.102}}}, "ground_state": {"method": "r²SCAN+U", "program": "dft", "energy_above_hull_meV_per_atom": 0, "magnetic_order": "antiferromagnetic", "kind_of_order_is_decided_in_this_method": false}, "notes_on_the_results": {"notes": ["The optical frequencies at Γ are without the shift of the longitudinal modes, which takes none above the highest.", "The zone's boundary is listed only where a wave doubles the cell. The softest mode there has 50% of its kinetic energy on O, 24% on Mo and 21% on P, and moves the atoms mostly perpendicular to c. O moves furthest.", "The forces are those of its calculated antiferromagnetic order at 0 K.", "The remaining notes are on the crystal's structure and ground state.", "The magnetic order is undecided, since the lowest states are too close to rank with confidence.", "The gap depends on the order: in r²SCAN+U and on the same k-points, another state, with a net moment of 1.5 μB per formula unit, has a gap that is 0.11 eV narrower."]}, "run_times": {"this_property": ["r²SCAN+U single point, 149 runs (spin-polarised): from 71 s (64 atoms, 32 k-points) to 4.9 min (128 atoms, 16 k-points) on 16 vCPUs, summing to 7.0 h.", "PBEsol+U single point, 2 runs (64 atoms, spin-polarised): 17 s (16 k-points) and 55 s (49 k-points) on 16 vCPUs (AMD EPYC).", "PBEsol+U relaxation (64 atoms, 16 k-points, spin-polarised, 7 steps): 62 s on 16 vCPUs (AMD EPYC).", "PBEsol+U single point with band energies, 2 runs (64 atoms, 49 k-points, spin-polarised): 47 s (bands at 9 k-points) and 87 s (bands at 21 k-points) on 16 vCPUs (AMD EPYC).", "PBEsol+U DFPT permittivity and Born charges with their ground state (64 atoms, 16 k-points, spin-polarised): 14 min on 16 vCPUs (AMD EPYC).", "phonopy, phonon spectrum and thermal properties from given force constants (64 atoms): 26 s on 4 vCPUs (AMD EPYC).", "phonopy, phonon density of states from given force constants (64 atoms): 10 s on 4 vCPUs (AMD EPYC).", "phonopy, phonon dispersion from given force constants (64 atoms): 4 s on 4 vCPUs (AMD EPYC).", "Together these used 117 vCPU-hours."]}}